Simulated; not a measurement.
{"formula": "Hf3Ni4Si2", "space_group": "P-62m", "property": "relaxed structure and formation energy", "method": {"name": "r²SCAN", "program": "dft", "known_error": "On alloys and other crystals with few anions or none in our tests, it missed measured formation enthalpies by 0.05 eV per atom and volumes by 1.5% on average. Its competing phases and elements may have used any of our builds. Put on one zero, their energies agreed within 0.13 meV per atom in nine of ten, but about one magnetic run in fifty ended in another state."}, "notes": ["A learned potential took the relaxation's first steps, and DFT finished it. No distortion of lower symmetry was looked for, except any that an order of spins or orbitals brings, so the crystal may be unstable against one.", "The values with spin–orbit coupling rest on a further run, with no atom moved. All the others leave it out.", "The hull is built from a list of measured and predicted phases of these elements, in the same method. Most of those were relaxed by a learned potential and then loosely by DFT, which in a few left the potential's cell as it was.", "In our tests the cohesive energies of 22 transition metals missed by 0.4 eV per atom on average, and a compound carries its elements' errors in proportion.", "The states at the Fermi level are averaged over about 0.1 eV.", "A label such as Ni1 counts that element's sites, in the structure's order.", "The formation energy is relative to hcp Hf, ferromagnetic fcc Ni and diamond Si.", "Our list of phases has no other structure of this formula, so none was compared.", "This is the lowest state found from eight collinear starts."], "structure": {"cell": {"a": 6.262, "c": 3.8}, "sites": [["Hf", "3f", 0.3948, 0, 0], ["Ni", "1a", 0, 0, 0], ["Ni", "3g", 0.7543, 0, 0.5], ["Si", "2d", "1/3", "2/3", 0.5]], "relaxed_in": "r²SCAN", "before_relaxation": {"source": "a calculated one from the Alexandria database", "space_group": "P-62m", "cell": {"a": 6.33, "c": 3.796}, "sites": [["Hf", "3f", 0.3951, 0, 0], ["Ni", "1a", 0, 0, 0], ["Ni", "3g", 0.7517, 0, 0.5], ["Si", "2d", "1/3", "2/3", 0.5]]}}, "values": {"formation_energy_eV_per_atom": -0.697, "energy_above_hull_meV_per_atom": 77, "cohesive_energy_eV_per_atom": 5.92, "band_gap_eV": 0.0, "states_at_fermi_level_per_eV_per_atom": 0.83, "unenhanced_sommerfeld_coefficient_mJ_per_K2_per_mol_of_atoms": 1.96, "density_g_per_cm3": 10.64, "volume_Å3_per_atom": 14.34, "magnetic_order": "none", "formation_energy_with_spin_orbit_eV_per_atom": -0.699, "band_gap_with_spin_orbit_eV": 0.0, "states_at_fermi_level_with_spin_orbit_per_eV_per_atom": 0.83, "dimensions_of_bonding": 3, "is_polar": false, "nearest_neighbours_Å": {"Ni–Si": 2.41, "Ni–Ni": 2.44, "Hf–Ni": 2.47}, "neighbours": {"Hf": "7 Ni (1 at 2.47, 4 at 2.88 and 2 at 2.95 Å), 4 Si at 2.70 Å and 4 Hf at 3.33 Å", "Ni1": "6 Ni at 2.44 Å and 3 Hf at 2.47 Å", "Ni2": "2 Si at 2.41 Å, 4 Ni (2 at 2.44 and 2 at 2.67 Å) and 6 Hf (4 at 2.88 and 2 at 2.95 Å) [distorted cuboctahedron]", "Si": "3 Ni at 2.41 Å and 6 Hf at 2.70 Å"}, "shortest_distances_of_other_pairs_Å": {"Si–Si": 3.62}, "lowest_mixture_of_other_formulas": [{"formula": "HfNiSi", "space_group": "Pnma", "share_of_atoms": 0.667, "formation_energy_eV_per_atom": -0.912, "structure_is_from": "the Materials Project"}, {"formula": "HfNi3", "space_group": "R-3m", "share_of_atoms": 0.222, "formation_energy_eV_per_atom": -0.498, "structure_is_from": "the Materials Project"}, {"formula": "HfNi", "space_group": "Cmcm", "share_of_atoms": 0.111, "formation_energy_eV_per_atom": -0.5, "structure_is_from": "the Materials Project"}], "energy_above_that_mixture_meV_per_atom": 77}, "run_times": {"relaxation_and_ground_state": ["The learned potential PET-OMat, first guess at the structure, which DFT may not use (9 atoms): 8 s on 4 vCPUs (Intel Xeon).", "r²SCAN single point, 19 runs (9 atoms): from 13 s (324 k-points, light settings) to 72 s (832 k-points, spin-polarised) on 4 vCPUs (AMD EPYC), summing to 11 min.", "r²SCAN single point, 4 runs (18 atoms, spin-polarised, light settings): from 19 s to 37 s (both of those: 180 k-points) on 16 vCPUs (AMD EPYC), summing to 1.8 min.", "r²SCAN relaxation, 2 runs (9 atoms, 360 k-points, spin-polarised): 31 s (7 steps) and 34 s (8 steps) on 16 vCPUs.", "r²SCAN single point with band energies (9 atoms, 539 k-points, bands at 168 k-points): 16 s on 16 vCPUs (AMD EPYC).", "r²SCAN single point with density of states (9 atoms, 200 k-points, 1,600-point k-mesh for the density of states): 27 s on 4 vCPUs (AMD EPYC).", "r²SCAN+SOC single point with density of states (9 atoms, 200 k-points, 1,600-point k-mesh for the density of states): 34 s on 16 vCPUs (AMD EPYC).", "Together these used 1.8 vCPU-hours."]}}